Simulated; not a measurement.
{"material": "AlN with Ga on 4.17% of the cation sites and Y on 4.17% of the cation sites, stress-free", "series": ["AlN with 2 X on cation sites and 2 Y on cation sites, in a cell of 48 formula units, stress-free: the element X changes", "AlN with 2 Ga on cation sites and 2 X on cation sites, in a cell of 48 formula units, stress-free: the element X changes", "AlN with n Ga on cation sites and n Y on cation sites, in a cell of 48 formula units, stress-free: the number n changes"], "method": "Plane-wave PAW DFT in our DFT code, with static nuclei, in a neutral periodic cell of 48 formula units, Al44Ga2Y2N48. Structures were searched with the learned potential PET-MAD, which also proposed the steps, and relaxed on r²SCAN+rVV10's forces at the k-point (¼, ¼, ¼). Values in r²SCAN, PBEsol and LDA are each relaxed again in that functional, on its own lattice, and HSE06's are single points on the r²SCAN+rVV10 structures. Energies, gaps and charges are taken on four k-points that include Γ, after a search for lower electronic states, which also tries spin in the main method, and in the others if the gap is narrow. A gap is between the last filled and the first empty level there, a defect's included. The smooth cutoff is centred at 570 eV, or 510 eV in HSE06. The cell's size and c/a are free, and it keeps its hexagonal shape. The cations are in one fixed quasi-random arrangement. Coordinations are Hoppe's effective ones, with their weighted bond lengths. The dopants' and vacancies' sites aren't searched again in the reversed state, so it can differ in energy. Uniform reversal is a climbing elastic band on which the columns of atoms along c are held in step. The atoms are otherwise free. A barrier is its top over the starting state. That top wasn't tested for a second unstable direction, so a lower way may lie beside it. The polarisation is half the charge that a reversal moves along c, by Berry phases. Those phases, and the images' and the reversed state's energies, are at (¼, ¼, ¼). The steepest slope is the field along c at which the band's own path would run downhill throughout. Nothing is relaxed in a field, so it only estimates the intrinsic coercive field. Real films switch by nuclei and moving walls, at lower fields. The free path holds no atoms, and its barrier depends on the cell's size. It was searched with PET-MAD, on which its way between the saddles rests. The other methods have only the saddle that is highest in the main one.", "known_errors": ["The checks against measurements give mean differences, for r²SCAN+rVV10 unless another method is named. Our marks were set beforehand. A value's is in brackets, and changes between compositions or stresses have to be within 50% of their size, with 80% going the right way.", "The polarisation, against the remanent one of AlScN, AlBN, AlYN, AlGdN, GaScN and ZnMgO films: 7% off on 15 values (mark 10%); the changes are 37% off; 6 of 6 go the right way. This met our marks.", "The steepest slope of a uniform reversal's energy against its polarisation, in stress-free cells, against alloy films' coercive fields: 4.0 times as large on 9 values (mark 50%). This missed our marks. In clamped AlScN it's 6 times. Films switch by nuclei and moving walls.", "That slope's relative changes, against those of coercive fields: the changes are 39% off; 12 of 14 go the right way. This met our marks.", "Barriers have no measured values. Other dopants weren't checked, nor the effects of vacancies.", "VASP's r²SCAN+rVV10 differs by 1% on 6 barriers (of 228 meV per formula unit on average).", "In undoped crystals, on 24 barriers (of 409 meV per formula unit on average), the differences from the RPA are 3% for r²SCAN+rVV10, 4% for r²SCAN, 8% for PBEsol, 4% for LDA and 2% for HSE06.", "The free path is searched twice, the second time harder, and the lower sound one is kept. ", "Our DFT code warns that the Berry phases' mesh is coarse, but 2×2×4 k-points changed 7 polarisations by 0.2% at most.", "Another quasi-random arrangement of the dopants changed 12 uniform barriers by 4% on average, and 19 meV per formula unit at most."], "starting_state": {"r²SCAN+rVV10": {"a_A": 3.137, "c_A": 5.011, "c_over_a": 1.598, "mean_u": 0.3824, "least_and_most_buckling_of_a_column_A": [0.41, 0.63], "volume_per_cation_site_A3": 21.35, "by_element": {"Al": {"coordination": 4.0, "bond_A": 1.894, "bader_charge_e": 2.5}, "Ga": {"coordination": 4.0, "bond_A": 1.95, "bader_charge_e": 1.64}, "Y": {"coordination": 4.0, "bond_A": 2.176, "bader_charge_e": 1.97}, "N": {"coordination": 3.9, "bond_A": 1.9, "bader_charge_e": -2.44}}}, "gap_eV": {"r²SCAN+rVV10": 4.45, "HSE06": 5.25}}, "uniform_reversal": {"by the layered hexagonal structure": {"motion": "Each buckled layer flattens, and buckles the other way.", "barrier_meV_per_formula_unit": {"r²SCAN+rVV10": 237.1, "r²SCAN": 246.2, "PBEsol": 201.0, "LDA": 201.2, "HSE06": 233.6}, "polarisation_uC_per_cm2": {"r²SCAN+rVV10": 131.4, "r²SCAN": 131.2, "PBEsol": 130.3, "LDA": 132.4}, "steepest_slope_as_a_field_there_and_back_MV_per_cm": {"r²SCAN+rVV10": [31.8, 31.8], "r²SCAN": [32.4, 32.5], "PBEsol": [27.3, 27.4], "LDA": [27.9, 28.1]}, "reversed_state's_energy_meV_per_formula_unit": {"r²SCAN+rVV10": 0.8, "r²SCAN": 0.8, "PBEsol": 0.8, "LDA": 0.9}, "r²SCAN+rVV10": {"anions'_mean_travel_against_the_cations_A": 1.178, "effective_charge_of_an_anion_over_that_travel_e": -2.97, "images": {"charge_switched_uC_per_cm2": [0.0, 6.9, 15.6, 27.4, 42.1, 60.1, 80.7, 106.3, 131.2, 156.8, 179.8, 200.8, 216.8, 228.7, 237.2, 243.2, 249.7, 256.8, 262.8], "energy_meV_per_formula_unit": [0.0, 12.8, 47.7, 97.2, 151.0, 197.6, 227.2, 237.0, 235.2, 237.2, 229.5, 201.9, 163.2, 124.0, 90.8, 65.6, 37.7, 11.6, 0.8], "largest_force_left_eV_per_A": 0.07}}, "top": {"r²SCAN+rVV10": {"a_A": 3.308, "c_A": 4.263, "c_over_a": 1.289, "mean_u": 0.521, "least_and_most_buckling_of_a_column_A": [-0.1, -0.06], "volume_per_cation_site_A3": 20.2, "by_element": {"Al": {"coordination": 4.4, "bond_A": 1.939, "bader_charge_e": 2.52}, "Ga": {"coordination": 4.5, "bond_A": 2.0, "bader_charge_e": 1.71}, "Y": {"coordination": 4.9, "bond_A": 2.187, "bader_charge_e": 1.96}, "N": {"coordination": 4.3, "bond_A": 1.946, "bader_charge_e": -2.46}}}, "gap_eV": {"r²SCAN+rVV10": 3.49, "HSE06": 4.22}}}}, "lowest_free_path_found": {"search": "PET-MAD relaxed 10 paths, towards 1 reversed state. The one that was kept, by its r²SCAN+rVV10 top, began as the route by the layered hexagonal structure, taken by single columns. It has 22 high summits in PET-MAD, of which r²SCAN+rVV10 refined 1.", "barrier_meV_per_formula_unit": {"r²SCAN+rVV10": 86.1, "r²SCAN": 82.7, "PBEsol": 83.9, "LDA": 87.2, "HSE06": 82.6}, "r²SCAN+rVV10": {"barrier_eV_per_cell": 4.13, "barrier_over_the_lowest_uniform_one": 0.36, "columns_at_the_top": {"under a fifth of the way": 16, "on their way": 1, "over four fifths of the way": 7}}, "top": {"r²SCAN+rVV10": {"a_A": 3.151, "c_A": 5.056, "c_over_a": 1.605, "mean_u": 0.4562, "least_and_most_buckling_of_a_column_A": [-0.66, 0.63], "volume_per_cation_site_A3": 21.74, "by_element": {"Al": {"coordination": 3.9, "bond_A": 1.889, "bader_charge_e": 2.5}, "Ga": {"coordination": 4.0, "bond_A": 1.954, "bader_charge_e": 1.65}, "Y": {"coordination": 4.0, "bond_A": 2.193, "bader_charge_e": 1.99}, "N": {"coordination": 3.9, "bond_A": 1.895, "bader_charge_e": -2.44}}}, "gap_eV": {"r²SCAN+rVV10": 3.92, "HSE06": 4.66}}}, "changes": {"from": "AlN, stress-free", "the barrier to uniform reversal by the layered hexagonal structure, in meV per formula unit": {"r²SCAN+rVV10": 10.9, "r²SCAN": 11.4, "PBEsol": 6.5, "LDA": 7.1, "HSE06": 10.0, "methods_agree_on_the_sign": "yes"}, "the barrier on the lowest free path found, in meV per formula unit": {"r²SCAN+rVV10": -8.9, "r²SCAN": -8.7, "PBEsol": -8.6, "LDA": -8.8, "HSE06": -9.4, "methods_agree_on_the_sign": "yes"}, "the polarisation that reverses by the layered hexagonal structure, in μC/cm²": {"r²SCAN+rVV10": -3.6, "r²SCAN": -3.5, "PBEsol": -3.5, "LDA": -3.6, "methods_agree_on_the_sign": "yes"}}, "r²SCAN+rVV10_structure_at_the_top_by_the_layered_hexagonal_structure": {"cell_A": [[9.924, 0.0, 0.0], [0.0, 11.459, 0.0], [0.0, 0.0, 8.527]], "fractional_positions": {"Al": "0.9998 0.0009 0.9650; 0.1653 0.2488 0.9649; 0.0008 0.1662 0.2136; 0.1621 0.4151 0.2073; 0.9982 0.0015 0.4654; 0.1620 0.2470 0.4656; 0.0001 0.1657 0.7167; 0.1606 0.4140 0.7231; 0.9978 0.5006 0.9656; 0.1631 0.7530 0.9645; 0.0038 0.6676 0.2145; 0.1648 0.9179 0.2130; 0.9960 0.4990 0.4653; 0.1637 0.7553 0.4663; 0.0020 0.6657 0.7165; 0.1650 0.9187 0.7176; 0.3310 0.0015 0.9660; 0.5011 0.2450 0.9663; 0.3308 0.1675 0.2118; 0.5035 0.4073 0.2093; 0.5043 0.2417 0.4633; 0.3313 0.1662 0.7183; 0.3335 0.4998 0.9659; 0.4981 0.7555 0.9568; 0.3285 0.6736 0.2056; 0.4966 0.9232 0.2117; 0.4962 0.7595 0.4744; 0.3305 0.6738 0.7251; 0.5000 0.9224 0.7192; 0.6686 0.0000 0.9657; 0.8341 0.2478 0.9641; 0.6695 0.1646 0.2147; 0.8363 0.4099 0.2130; 0.6697 0.9997 0.4649; 0.8349 0.2483 0.4662; 0.6693 0.1644 0.7155; 0.8366 0.4137 0.7172; 0.6686 0.4948 0.9588; 0.8372 0.7521 0.9560; 0.8378 0.9197 0.2143; 0.6730 0.4924 0.4711; 0.8391 0.7526 0.4751; 0.6664 0.6670 0.7155; 0.8344 0.9190 0.7164", "Ga": "0.3314 0.0015 0.4640; 0.5023 0.4104 0.7193", "Y": "0.3346 0.5012 0.4678; 0.6660 0.6669 0.2183", "N": "0.0009 0.0027 0.2243; 0.1655 0.2500 0.2233; 0.9991 0.1645 0.4770; 0.1473 0.4069 0.4785; 0.9999 0.0010 0.7276; 0.1655 0.2485 0.7285; 0.9997 0.1662 0.9747; 0.1632 0.4153 0.9744; 0.9979 0.5008 0.2226; 0.1649 0.7518 0.2230; 0.0032 0.6646 0.4786; 0.1611 0.9188 0.4758; 0.9985 0.5006 0.7296; 0.1628 0.7536 0.7295; 0.9994 0.6666 0.9739; 0.1647 0.9181 0.9763; 0.3300 0.0031 0.2185; 0.4996 0.2425 0.2227; 0.3317 0.1708 0.4769; 0.5193 0.4018 0.4728; 0.3308 0.0008 0.7320; 0.5013 0.2412 0.7287; 0.3317 0.1678 0.9747; 0.5018 0.4123 0.9771; 0.3338 0.5017 0.2077; 0.4803 0.7637 0.2273; 0.3307 0.6884 0.4837; 0.5036 0.9230 0.4795; 0.3295 0.5015 0.7408; 0.4995 0.7552 0.7262; 0.3322 0.6711 0.9697; 0.5002 0.9208 0.9728; 0.6683 0.9981 0.2237; 0.8361 0.2463 0.2262; 0.6705 0.1632 0.4743; 0.8367 0.4136 0.4784; 0.6687 0.0003 0.7282; 0.8339 0.2480 0.7254; 0.6693 0.1654 0.9772; 0.8350 0.4133 0.9734; 0.6695 0.4791 0.2259; 0.8534 0.7603 0.2318; 0.6649 0.6658 0.4897; 0.8343 0.9185 0.4787; 0.6714 0.4980 0.7262; 0.8366 0.7517 0.7213; 0.6672 0.6671 0.9584; 0.8345 0.9167 0.9735"}}, "run_times": ["one route's r²SCAN+rVV10 relaxations and elastic bands in our DFT code, with starts and steps from PET-MAD (96 atoms): 1,586 s on 8 vCPUs (AMD EPYC 9755).", "a search for paths with PET-MAD, and its r²SCAN+rVV10 saddles in our DFT code, 2 runs (96 atoms): 2,596 to 4,988 s each on 16 vCPUs (AMD EPYC 9755, Intel Xeon 6975P-C).", "r²SCAN+rVV10 single points in our DFT code, with a search for lower electronic states and Bader charges (96 atoms): 741 s on 8 vCPUs (AMD EPYC 9755).", "the phases, bands and saddle relaxed again in r²SCAN, in our DFT code, with steps from PET-MAD (96 atoms): 398 s on 8 vCPUs (AMD EPYC 9755).", "r²SCAN single points in our DFT code, with a search for lower electronic states (96 atoms): 323 s on 8 vCPUs (AMD EPYC 9755).", "the phases, bands and saddle relaxed again in PBEsol, in our DFT code, with steps from PET-MAD (96 atoms): 324 s on 8 vCPUs (AMD EPYC 9755).", "PBEsol single points in our DFT code, with a search for lower electronic states (96 atoms): 75 s on 8 vCPUs (AMD EPYC 9755).", "the phases, bands and saddle relaxed again in LDA, in our DFT code, with steps from PET-MAD (96 atoms): 426 s on 8 vCPUs (AMD EPYC 9755).", "LDA single points in our DFT code, with a search for lower electronic states (96 atoms): 55 s on 8 vCPUs (AMD EPYC 9755).", "HSE06 single points in our DFT code, with a search for lower electronic states (96 atoms): 32 s on one H100.", "r²SCAN+rVV10 single points in our DFT code, with a search for lower electronic states and Berry phases (96 atoms): 739 s on 8 vCPUs (AMD EPYC 9755).", "r²SCAN single points in our DFT code, with a search for lower electronic states and Berry phases (96 atoms): 697 s on 8 vCPUs (AMD EPYC 9755).", "PBEsol single points in our DFT code, with a search for lower electronic states and Berry phases (96 atoms): 108 s on 8 vCPUs (AMD EPYC 9755).", "LDA single points in our DFT code, with a search for lower electronic states and Berry phases (96 atoms): 114 s on 8 vCPUs (AMD EPYC 9755)."]}